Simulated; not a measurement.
{"formula": "Au2O2(SO4)", "space_group": "Pc", "property": "refractive index and optical absorption", "method": {"name": "r²SCAN by independent particles, moved to HSE06's gap, without excitons, local fields, phonons or spin–orbit coupling", "program": "dft", "known_error": "In our tests on 54 crystals with direct gaps over 1.2 eV, it missed the refractive index measured below the gap by 3% on average, while Abbe numbers were about a quarter too high, and absorption near the edge was often only half the measured."}, "notes": ["Local fields, which are strong in a molecule or a molecular ion, would lower the index most along its bonds, and can halve the birefringence. If p, d or f levels of Au form a band edge, spin–orbit coupling mixes them, which can brighten a weak or forbidden transition, though not one that parity forbids, and can shrink the spread between polarisations.", "If this gap lies between the filled and the empty d levels of Au, excitations within that shell can absorb light far below it.", "The onsets share the error of HSE06's gap. In our one test on a compound with trivalent Cu, Ag or Au, the mixed-valent AgO, HSE06's gap was a few tenths of an eV narrower than the measured one, though it often overstates other metals' gaps between d levels.", "Coordinates of k are in the reciprocal axes of the conventional cell.", "The remaining notes are on the crystal's structure and ground state.", "In our tests on compounds of Rh, Ir, Pd, Pt or Au with oxygen or a halogen, the gap in r²SCAN was typically 30 to 50% narrower than HSE06's, which may itself be too wide."], "structure": {"cell": {"a": 7.077, "b": 4.566, "c": 7.755, "beta": 104.54}, "sites": [["Au", "2a", 0, 0.1691, 0], ["Au", "2a", 0.3582, 0.3209, 0.6098], ["S", "2a", 0.6826, 0.175, 0.1979], ["O", "2a", 0.1176, 0.5056, 0.1365], ["O", "2a", 0.2415, 0.0123, 0.9632], ["O", "2a", 0.5167, 0.3253, 0.2444], ["O", "2a", 0.6334, 0.1351, 0.6498], ["O", "2a", 0.7341, 0.3239, 0.0454], ["O", "2a", 0.8536, 0.1838, 0.3543]], "relaxed_in": "r²SCAN", "starting_structure": "a calculated one from the Alexandria database"}, "values": {"refractive_index_at_long_wavelengths": 2.16, "electronic_permittivity": 4.69, "refractive_index_at_589_nm": 2.29, "refractive_index_at_589_nm_by_polarisation": {"along c": 1.98, "perpendicular to the bc plane": 2.41, "along b": 2.44}, "birefringence_at_long_wavelengths": 0.375, "birefringence_at_589_nm": 0.466, "abbe_number": null, "onset_of_direct_absorption_at_1_per_μm_eV": 2.74, "onset_above_band_gap_eV": 0.11, "onset_of_direct_absorption_at_10_per_μm_eV": 3.98, "direct_absorption_at_589_nm_per_μm": 0, "efficiency_of_an_ideal_solar_cell_0.5_μm_thick_by_direct_absorption_percent": 7.9}, "ground_state": {"method": "r²SCAN", "program": "dft", "energy_above_hull_meV_per_atom": 80, "magnetic_order": "none"}, "notes_on_the_results": {"notes": ["Every transition is moved up by 1.31 eV, which makes the least direct gap 2.68 eV, as in HSE06. The band gap in HSE06 is 2.63 eV, and without phonons nothing is absorbed between the two.", "The transition across r²SCAN's least direct gap, at a point near k = (0.26, 0, −0.22), is forbidden or nearly so: its Kane energy 2|p|²/m is under 0.01 eV. No transition at that point up to 3.0 eV higher has a mean Kane energy of 1 eV.", "Some polarisation reaches 1 per μm at 2.72 eV, and at 2.86 eV all of them do, a spread of 0.15 eV. The first polarisation lies along b and the last perpendicular to the bc plane, 90° apart.", "Up to 10 eV, the mean ε₂, smoothed by 0.1 eV, has peaks of 1.1 at 3.2 eV and 7.3 at 5.2 eV.", "The mean index rises by 0.1334 from 656 to 486 nm, for an Abbe number of 9.6, which doesn't count, since the crystal absorbs at or near those wavelengths.", "Sunlight (AM1.5G) offers 4.7 mA/cm² above the band gap of 2.63 eV, of which a film 500 nm thick on a mirror, with no reflection at its front, absorbs 3.7. With only the radiative loss of a perfect absorber with that gap, a film's efficiency would be 7.9%.", "In hindsight, the test on AgO probably shows no error of HSE06's."]}, "run_times": {"this_property": ["HSE06 single point with band energies (18 atoms, 72 k-points, bands at 6 k-points): 43 s on 16 vCPUs (AMD EPYC).", "r²SCAN single point with independent-particle optics (18 atoms, 60 k-points, 30-point k-mesh for the optics, 133 bands, k·p interpolation between the k-points): 70 s on 4 vCPUs (AMD EPYC).", "r²SCAN single point with independent-particle optics (18 atoms, 60 k-points, 1 k-point for the optics, 24 empty bands): 39 s on 4 vCPUs (AMD EPYC).", "Together these used 19 vCPU-minutes."]}}